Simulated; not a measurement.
{"formula": "CaLaMgZn", "space_group": "P4mm", "property": "surface energy and work function", "of": {"face": "(1 0 0)", "terminations": ["CaLa, with MgZn at 1.85 Å beneath it as cut", "MgZn, with CaLa at 1.85 Å beneath it as cut"]}, "method": {"name": "r²SCAN on a slab", "program": "dft", "known_error": "In our r²SCAN tests on four faces of Fe and Ni, work functions were 0.25 to 1.0 eV too low, and Fe's mean surface energy matched measurement; other magnets' are untested."}, "notes": ["The slab was started in the crystal's magnetic order, and no other was tried at the face.", "The surface stress is rough: in our test on one face of a metal, it went from 0.8 to 1.9 N/m with the mesh and the thickness.", "The cut breaks 6.5 Ca–Mg (3.46 Å), 6.5 Ca–Zn (3.16 Å), 6.5 La–Mg (3.55 Å), 6.5 La–Zn (3.23 Å), 3.3 Ca–Ca (3.71 Å), 3.3 La–La (3.71 Å) and 3.3 Mg–Mg (3.71 Å) bonds per nm², for the two new faces together.", "The slab's two sides differ, so its energy and stress are their means, and any pair of numbers is in the order of the terminations.", "The slab is bare and stoichiometric. A learned potential (PET-OMat) chose its cut and starting positions, from which r²SCAN relaxed it, with its middle held. A reconstruction may have been missed, and no other thickness was tried."], "caution": "The crystal's structure or ground state is in some doubt; see the notes after the results.", "values": {"mean_surface_energy_J_per_m2": 0.88, "work_function_eV": [2.76, 3.59], "mean_tensile_surface_stress_averaged_over_directions_N_per_m": 0.7, "outer_atoms_move_out_from_slab_middle_A": [{"Ca": -0.08, "La": -0.18}, {"Mg": 0.08, "Zn": 0.01}]}, "structure": {"cell": {"a": 3.708, "c": 8.287}, "sites": [["Ca", "1a", 0, 0, 0], ["La", "1a", 0, 0, 0.4396], ["Mg", "1b", 0.5, 0.5, 0.7277], ["Zn", "1b", 0.5, 0.5, 0.2125]], "relaxed_in": "r²SCAN", "starting_structure": "a calculated one from the Alexandria database", "slab": {"atoms": 12, "thickness_A": 11.1, "surface_cell": {"a": 3.71, "b": 8.29, "gamma": 90.0}}}, "ground_state": {"method": "r²SCAN", "program": "dft", "energy_above_hull_meV_per_atom": 35, "magnetic_order": "ferromagnetic", "kind_of_order_is_decided_in_this_method": false}, "notes_on_the_results": {"notes": ["Another cut of this face gives 0.85 J/m².", "The remaining notes are on the crystal's structure and ground state.", "The magnetic order is undecided, since a rougher run with opposed spins, which are slight within the atomic spheres, ended near or below parallel spins and wasn't followed up. DFT often gives a metal weak moments that the real one lacks, so this one's may not be real."]}, "run_times": {"this_property": ["The learned potential PET-OMat, first guess at the structure, which DFT may not use (4 atoms): 11 s on 4 vCPUs (AMD EPYC).", "The learned potential PET-OMat, screening and relaxations of candidate slabs, 3 runs (at most 96 atoms): from 28 s (1 face) to 2.3 min (14 faces) on 16 vCPUs (AMD EPYC), summing to 3.2 min.", "r²SCAN relaxation in a fixed cell, 5 runs (spin-polarised, cell with vacuum): from 36 s (8 atoms, 100 k-points, 4 steps) to 4.6 min (16 atoms, 40 k-points, 6 steps) on 16 vCPUs (Intel Xeon), summing to 18 min.", "r²SCAN single point, 4 runs (spin-polarised): from 84 s to 4.0 min (both of those: 4 atoms, 1,800 k-points) on 4 vCPUs (Intel Xeon), summing to 10 min.", "r²SCAN single point, 5 runs (spin-polarised): from 1.9 min (8 atoms, 1,080 k-points) to 7.8 min (24 atoms, 60 k-points, cell with vacuum) on 16 vCPUs, summing to 22 min.", "Together these used 12 vCPU-hours.", "These runs were for 5 cuts of its faces together."]}}